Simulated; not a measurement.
{"formula": "Al2CrS4", "space_group": "I-4", "property": "band gap", "method": {"name": "HSE06, without phonons or spin–orbit coupling", "program": "dft", "known_error": "In our tests on 44 magnetic insulators of 3d metals, HSE06 missed the measured gap, mostly an edge of absorption, by 0.7 eV on average, and was usually too wide."}, "notes": ["Whether the gap is direct is judged in the zone of the magnetic cell, which is twice as large as the crystal's primitive cell and folds its bands.", "HSE06 can open a false gap in a magnetic chalcogenide, pnictide or intermetallic compound of V, Cr, Fe, Co or Ni that is really a metal, or make a real gap far too wide: in one of our tests three times the measured one.", "Excitations within a partly filled d shell can absorb light far below this gap.", "The remaining notes are on the crystal's structure and ground state.", "r²SCAN can choose the wrong magnetic order, or give one to a crystal that really has none."], "caution": "The crystal's structure or ground state is in some doubt; see the notes after the results.", "structure": {"cell": {"a": 5.701, "c": 9.43}, "sites": [["Al", "2a", 0, 0, 0], ["Al", "2c", 0, 0.5, 0.25], ["Cr", "2b", 0, 0, 0.5], ["S", "8g", 0.2265, 0.2494, 0.1253]], "relaxed_in": "r²SCAN", "starting_structure": "a calculated one from the Alexandria database"}, "values": {"band_gap_eV": 2.51, "gap_type": "indirect, but nearly direct", "least_direct_gap_eV": 2.54}, "ground_state": {"method": "r²SCAN", "program": "dft", "energy_above_hull_meV_per_atom": 64, "band_gap_eV": 0.93, "magnetic_order": "antiferromagnetic"}, "notes_on_the_results": {"notes": ["The remaining notes are on the crystal's structure and ground state.", "Another structure of this formula, one from the Materials Project in space group Imma, lies 31 meV per atom below the crystal."]}, "run_times": {"this_property": ["HSE06 single point with band energies (14 atoms, 24 k-points, bands at 6 k-points, spin-polarised): 88 s on 16 vCPUs (AMD EPYC)."]}}